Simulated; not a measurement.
{"formula": "Zr2NiPdAu2In2", "space_group": "P-4m2", "property": "Bader charges", "method": {"name": "r²SCAN, with Bader's analysis of the density", "program": "our DFT code", "known_error": "In our tests on over 100 crystals, our DFT code's and VASP's mean charges of an element differed by 0.01 e in the median, and by about 0.3 e at most, in perchlorates, where our DFT code's match a calculation with all the electrons."}, "notes": ["Sites are numbered by element in the order of the structure's list, and are given only where an element's atoms differ by 0.05 e or more.", "A Bader charge is not an oxidation state: in a salt it's usually smaller, and in an alloy it also counts how the atoms share the space.", "Our own script averages the atoms' charges, and gives any maximum of the density on a bond between two like atoms of a non-metal or metalloid to those atoms.", "Electrons between the atoms, as in an electride, count as an atom's unless the density has a maximum there.", "The values leave out spin–orbit coupling."], "values": {"mean_charges_e": {"Zr": 1.67, "Ni": -0.69, "Pd": -0.92, "Au": -1.22, "In": 0.36}, "charges_of_unlike_sites_e": {"Au1": -1.27, "Au2": -1.18}, "mean_basin_volumes_Å3": {"Zr": 13.9, "Ni": 16.5, "Pd": 20.0, "Au": 22.5, "In": 17.5}}, "structure": {"cell": {"a": 4.643, "c": 6.701}, "sites": [["Zr", "2g", 0, 0.5, 0.241], ["Ni", "1a", 0, 0, 0], ["Pd", "1c", 0.5, 0.5, 0.5], ["Au", "1b", 0.5, 0.5, 0], ["Au", "1d", 0, 0, 0.5], ["In", "2g", 0, 0.5, 0.7538]], "relaxed_in": "r²SCAN", "starting_structure": "a calculated one from the Open Quantum Materials Database"}, "ground_state": {"method": "r²SCAN", "program": "our DFT code", "energy_above_hull_meV_per_atom": 74, "magnetic_order": "none"}, "run_times": {"this_property": ["Our DFT code, r²SCAN single point with Bader charges (8 atoms, 640 k-points): 52 s on 4 vCPUs (AMD EPYC)."]}}